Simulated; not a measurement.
{"formula": "Ag2HgSnSe2S2", "space_group": "Fmm2", "property": "plasma frequency and Fermi velocity", "method": {"name": "r²SCAN+rVV10", "program": "The DFT code and BoltzTraP2 26.3.1", "known_error": "In our tests on 28 metals, its plasma frequencies missed the measured ones by 13% in the median and were mostly too high, most of all in the magnets Fe and FeSn, at 1.7 and 2.6 times the measured."}, "notes": ["The remaining notes are on the crystal's structure and ground state.", "r²SCAN+rVV10 puts Cu's and Ag's filled d levels too high, so such a compound's gap is typically 0.6 to 1.1 eV too narrow, and can close."], "caution": "Some of these results are doubtful; see the notes after them.", "values": {"plasma_frequency_eV": null, "rms_fermi_velocity_1e5_m_per_s": null, "resistivity_times_mean_free_path_1e-16_ohm_m2": null}, "structure": {"cell": {"a": 8.166, "b": 8.421, "c": 12.063}, "sites": [["Ag", "8b", 0.25, 0.25, 0], ["Hg", "4a", 0, 0, 0.2337], ["Sn", "4a", 0, 0, 0.734], ["Se", "8c", 0, 0.2415, 0.8607], ["S", "8d", 0.2375, 0, 0.6119]], "relaxed_in": "r²SCAN+rVV10", "starting_structure": "a calculated one from the Open Quantum Materials Database"}, "ground_state": {"method": "r²SCAN+rVV10", "program": "dft", "energy_above_hull_meV_per_atom": 33, "magnetic_order": "none"}, "notes_on_the_results": {"notes": ["BoltzTraP2 interpolated the bands from 9921 irreducible k-points. The sums over the Fermi surface are at 300 K, without spin–orbit coupling. The plasma frequency is Drude's, unscreened. All electrons are taken to have one mean free path λ, which isn't calculated. Correlations that make electrons heavier are left out. The figures below failed a check, so they are only a guide, and aren't given as values.", "The plasma frequency is 0.18 eV along a, 0.15 along b and 0.12 along c, with a root mean square of 0.15. The root-mean-square velocity is 4.09 × 10⁵ m/s.", "The resistivity times λ is 7000 × 10⁻¹⁶ Ω m² along a, 14000 along b and 16000 along c, with a harmonic mean of 11000. A product of over 999 isn't given as a value, since it is only rough, and the k-mesh's noise can make it far too low.", "With under 0.02 states per eV and atom at the Fermi level the sums are unsure, since the k-meshes may miss or misjudge such small pockets of carriers. The valence and conduction bands overlap by next to nothing, if at all, so the number of carriers depends strongly on the temperature.", "A plasma frequency under 0.2 eV may be mostly the k-mesh's noise."]}, "run_times": {"this_property": ["r²SCAN+rVV10 single point with band energies, 18 runs (8 atoms, 245 k-points): from 12 s (bands at 79 k-points) to 81 s (bands at 1,654 k-points) on 16 vCPUs (AMD EPYC), summing to 14 min.", "BoltzTraP2, band interpolation and Boltzmann transport, 4 runs (8 atoms, 4 bands): from 2 s (79 irreducible k-points) to 9 s (1,229 irreducible k-points) on 4 vCPUs (AMD EPYC), summing to 16 s.", "BoltzTraP2, band interpolation and Boltzmann transport, 2 runs (8 atoms, 4 bands): 34 s (3,564 irreducible k-points) and 5.7 min (9,921 irreducible k-points) on 32 vCPUs (AMD EPYC).", "Together these used 7.0 vCPU-hours."]}}